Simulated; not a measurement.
{"formula": "BaLaTe2", "space_group": "P6_3/mmc", "property": "band gap", "method": {"name": "HSE06, without phonons or spin–orbit coupling", "program": "dft", "known_error": "In our tests HSE06 closed several narrow gaps, of up to 0.3 eV, and an optical one of 0.75 eV. A zero can also be false where the real crystal has a lower symmetry."}, "notes": ["The calculation keeps the crystal's symmetry, so it could miss a gap that needs orbitals or charges to order, or atoms to pair."], "caution": "The crystal's structure or ground state is in some doubt; see the notes after the results.", "values": {"band_gap_eV": 0.0, "band_gap_with_spin_orbit_eV": null}, "structure": {"cell": {"a": 4.654, "c": 16.069}, "sites": [["Ba", "2c", "1/3", "2/3", 0.25], ["La", "2a", 0, 0, 0], ["Te", "4f", "1/3", "2/3", 0.6143]], "relaxed_in": "r²SCAN+rVV10", "starting_structure": "a calculated one from the Alexandria database"}, "ground_state": {"method": "r²SCAN+rVV10", "program": "dft", "energy_above_hull_meV_per_atom": 50, "band_gap_eV": 0.0, "band_gap_with_spin_orbit_eV": 0.0, "magnetic_order": "none"}, "notes_on_the_results": {"notes": ["HSE06 with spin–orbit coupling wasn't run, since so plain a metal would have no gap with it either.", "The remaining notes are on the crystal's structure and ground state.", "Another structure of this formula, one from Alexandria in space group R-3m, lies 23 meV per atom below the crystal."]}, "run_times": {"this_property": ["HSE06 single point with band energies (8 atoms, 72 k-points, bands at 6 k-points): 44 s on 16 vCPUs (Intel Xeon)."]}}